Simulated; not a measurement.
{"formula": "Sc2BiSb", "space_group": "P6_3/mmc", "property": "surface energy and work function", "of": {"face": "(1 0 -1 1)", "termination": "half a plane of Sb, with Bi at 0.29 Å beneath it as cut"}, "method": {"name": "r²SCAN+rVV10 on a slab", "program": "dft", "known_error": "In our r²SCAN tests, work functions were 0.2 eV too low on average and up to 0.7 (37 faces of 16 crystals), and five elements' mean surface energies within 21% of measurement; compounds' are untested."}, "notes": ["The surface stress is rough: in our test on one face of a metal, it went from 0.8 to 1.9 N/m with the mesh and the thickness.", "The cut leaves half of one plane on each side, and a face that ends in a whole plane can have very different values.", "The cut breaks 8.4 Sc–Sb (2.93 Å) and 6.7 Sc–Bi (3.01 Å) bonds per nm², for the two new faces together.", "The slab is bare and stoichiometric. A learned potential (PET-OMat) chose its cut and starting positions, from which r²SCAN+rVV10 relaxed it. A reconstruction may have been missed, and no other thickness was tried.", "The values leave out spin–orbit coupling."], "structure": {"cell": {"a": 4.19, "c": 13.775}, "sites": [["Sc", "4f", "1/3", "2/3", 0.6197], ["Bi", "2c", "1/3", "2/3", 0.25], ["Sb", "2a", 0, 0, 0]], "relaxed_in": "r²SCAN+rVV10", "starting_structure": "a guess, made by putting other elements into another crystal's structure, and relaxing or resizing it with learned potentials", "slab": {"atoms": 48, "thickness_A": 10.5, "surface_cell": {"a": 8.38, "b": 14.4, "gamma": 81.6}}}, "values": {"surface_energy_J_per_m2": 1.12, "work_function_eV": 4.67, "tensile_surface_stress_averaged_over_directions_N_per_m": 0.2, "outer_atoms_move_out_from_slab_middle_A": {"Sb": 0.06}}, "ground_state": {"method": "r²SCAN+rVV10", "program": "dft", "energy_above_hull_meV_per_atom": 0, "magnetic_order": "none"}, "notes_on_the_results": {"notes": ["Another cut of this face gives 1.12 J/m², as the mean of its two sides.", "The remaining notes are on the crystal's structure and ground state.", "An estimate puts this formula's other structure higher. It rests on a stored DFT result in the DFT code's r²SCAN, shifted by a fit to the scale of the DFT code's r²SCAN+rVV10. Only the shift depends on a structure that a learned potential relaxed."]}, "run_times": {"this_property": ["The learned potential PET-OMat, first guess at the structure, which DFT may not use (8 atoms): 6 s on 4 vCPUs (AMD EPYC).", "The learned potential PET-OMat, screening and relaxations of candidate slabs, 3 runs (at most 112 atoms): from 27 s (1 face) to 3.0 min (14 faces) on 16 vCPUs, summing to 4.2 min.", "r²SCAN+rVV10 relaxation in a fixed cell, 4 runs (cell with vacuum): from 34 s (24 atoms, 27 k-points, 4 steps) to 2.6 min (48 atoms, 15 k-points, 5 steps) on 16 vCPUs (Intel Xeon), summing to 5.5 min.", "r²SCAN+rVV10 single point, 7 runs: from 35 s (16 atoms, 104 k-points, cell with vacuum) to 2.6 min (48 atoms, 28 k-points, cell with vacuum) on 16 vCPUs (Intel Xeon), summing to 8.5 min.", "r²SCAN+rVV10 single point (8 atoms, 936 k-points): 2.4 min on 4 vCPUs (Intel Xeon).", "Together these used 5.0 vCPU-hours.", "These runs were for 4 cuts of its faces together."]}}